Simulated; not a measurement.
{"material": "amorphous Hf₀.₈Al₀.₂O₁.₁₆N₀.₅ on InGaAs₂", "family": "amorphous insulators on silicon, germanium and other cubic channels", "design": {"channel": "InGaAs2", "host": "Hf", "guest": "Al", "share": 0.2, "nitrogen": 0.3}, "what": "one cell of amorphous Hf₀.₈Al₀.₂O₁.₁₆N₀.₅", "formula": "Al8Hf32N20O46", "method": "Quenched from the melt with the learned potential PET-MAD, which also gave the vibrations, and relaxed with its cell in r²SCAN (our DFT code). The gap with vibrations is from one snapshot, so its difference from the gap at rest is noisy. A gap is at Γ. It passes over one filled level for every 20 anions, and up to as many empty ones that are spread over fewer than ten atoms. The optical permittivity is from r²SCAN in VASP.", "check_against_measurements": {"summary": "This method failed its check, against internal photoemission from one group on 12 channels and photoemission from seven groups on silicon. Between channels, a change in the insulator's conduction edge over the channel's valence edge was 0.68 eV off (root mean square), where 0.5 was allowed and predicting no change gives 0.70. A change of insulator was 0.69 eV off for electrons, against 0.64, and 0.87 for holes, against 0.92. Without silica, both were about twice as far off as predicting no change. Against internal photoemission, the conduction edges of insulators other than silica lay 0.5 eV too low on silicon, on average, and 0.5 eV too high on germanium. Barriers for holes were 0.7 eV too high on average, and Al₂O₃'s and HfO₂'s on silicon 0.9 to 2.3 eV too high. Nine of the alloy channels weren't compared, SiGe among them. The channel's gap, which the barrier for electrons subtracts, is unchecked, as are the density, the permittivity and the bonds.", "properties": {}}, "caveats": ["By our own rule, a cell is partly crystallised if its cations' strongest Bragg peak is over half a perfect crystal's. Glassy ones have 0.15 to 0.4 of it, and some lie between.", "The hybrid's gaps of these glasses can miss those of real films by about 2 eV either way. Silica's is 9.9 eV against a measured 8.9 (Afanas'ev and Stesmans, 2000)."], "quench_ps": 13.8, "partly_crystallised": false, "density_g_cm3": 8.581, "optical_permittivity_zz": 4.803, "gap_ev": {"r2scan": 3.286, "hse06": 4.113, "dielectric_dependent_pbe0": 4.521, "dielectric_dependent_pbe0_with_vibrations": 4.029}, "cations": {"Al": {"anions_around": 4.25, "median_bond_angstrom": 1.817}, "Hf": {"anions_around": 6.094, "median_bond_angstrom": 2.131}}, "largest_force_left_ev_angstrom": 0.022, "structure_from_learned_potential": {"lattice_angstrom": [[11.105, 0.0, 0.0], [0.0, 11.105, 0.0], [0.0, 0.0, 11.105]], "sites_fractional": [["O", 0.3516, 0.2013, 0.6044], ["O", 0.2251, 0.3913, 0.7047], ["O", 0.2015, 0.3568, 0.4736], ["O", 0.9567, 0.5425, 0.0808], ["O", 0.4612, 0.9871, 0.5501], ["O", 0.9637, 0.562, 0.3619], ["Hf", 0.3634, 0.4062, 0.5755], ["Hf", 0.54, 0.9634, 0.3876], ["Hf", 0.9695, 0.091, 0.0385], ["Hf", 0.0502, 0.9951, 0.6515], ["Hf", 0.7403, 0.1856, 0.5391], ["Al", 0.8395, 0.6508, 0.0879], ["Hf", 0.4685, 0.2096, 0.7602], ["N", 0.3382, 0.2576, 0.8846], ["O", 0.8379, 0.3705, 0.2338], ["O", 0.1318, 0.7336, 0.1559], ["Hf", 0.2401, 0.0249, 0.8734], ["N", 0.1265, 0.1348, 0.7619], ["O", 0.4286, 0.7639, 0.4648], ["Hf", 0.0295, 0.118, 0.343], ["O", 0.1298, 0.8943, 0.7988], ["O", 0.3262, 0.593, 0.0269], ["Hf", 0.3611, 0.4413, 0.88], ["Al", 0.6309, 0.4143, 0.8975], ["O", 0.4117, 0.0348, 0.8048], ["O", 0.891, 0.8815, 0.7531], ["N", 0.509, 0.7415, 0.9703], ["O", 0.4746, 0.5344, 0.2782], ["O", 0.6571, 0.7939, 0.4186], ["Hf", 0.2826, 0.3412, 0.3023], ["Hf", 0.7731, 0.0205, 0.777], ["Hf", 0.8622, 0.426, 0.4161], ["O", 0.3003, 0.8832, 0.9861], ["Hf", 0.1432, 0.2728, 0.8978], ["O", 0.9853, 0.293, 0.0148], ["O", 0.3508, 0.2857, 0.1435], ["N", 0.0126, 0.365, 0.7773], ["O", 0.6688, 0.5441, 0.8064], ["Hf", 0.4568, 0.8881, 0.0884], ["O", 0.9964, 0.404, 0.533], ["O", 0.6299, 0.0992, 0.683], ["N", 0.0488, 0.941, 0.3089], ["Hf", 0.6585, 0.7259, 0.8574], ["Hf", 0.2886, 0.0647, 0.4885], ["O", 0.4134, 0.7555, 0.1998], ["Hf", 0.8549, 0.724, 0.6259], ["N", 0.1609, 0.1197, 0.0166], ["Al", 0.0245, 0.8468, 0.178], ["N", 0.6599, 0.764, 0.663], ["N", 0.3918, 0.7914, 0.7301], ["Al", 0.8902, 0.3972, 0.0886], ["N", 0.2088, 0.5083, 0.2637], ["O", 0.4141, 0.0722, 0.0868], ["Hf", 0.3257, 0.7288, 0.8927], ["N", 0.0992, 0.1198, 0.5173], ["O", 0.1246, 0.6738, 0.9145], ["O", 0.964, 0.8327, 0.5342], ["N", 0.9889, 0.9105, 0.0297], ["N", 0.6617, 0.0961, 0.3983], ["N", 0.857, 0.1211, 0.8947], ["Hf", 0.5149, 0.9197, 0.7073], ["N", 0.1928, 0.1783, 0.285], ["N", 0.4896, 0.3973, 0.7198], ["O", 0.8708, 0.0837, 0.6302], ["O", 0.1751, 0.7191, 0.404], ["O", 0.3829, 0.0218, 0.3353], ["Hf", 0.5081, 0.5953, 0.1057], ["Hf", 0.3359, 0.6491, 0.3356], ["Hf", 0.7148, 0.7785, 0.2521], ["Hf", 0.8607, 0.2958, 0.8424], ["N", 0.202, 0.9077, 0.5538], ["O", 0.2917, 0.5869, 0.7775], ["Al", 0.2729, 0.1407, 0.1403], ["Hf", 0.992, 0.8005, 0.8872], ["O", 0.555, 0.5522, 0.51], ["Al", 0.5703, 0.7094, 0.5249], ["O", 0.1176, 0.6265, 0.6151], ["Hf", 0.1179, 0.5327, 0.4503], ["O", 0.5898, 0.324, 0.2269], ["N", 0.6847, 0.3601, 0.4627], ["O", 0.1771, 0.4477, 0.9435], ["Al", 0.558, 0.4142, 0.3592], ["Hf", 0.1004, 0.539, 0.7764], ["O", 0.8029, 0.5641, 0.555], ["Hf", 0.5188, 0.2429, 0.0685], ["O", 0.4277, 0.3398, 0.4139], ["N", 0.6866, 0.6319, 0.1523], ["O", 0.6617, 0.144, 0.1114], ["O", 0.7552, 0.3173, 0.6953], ["O", 0.9425, 0.6483, 0.763], ["O", 0.8833, 0.7655, 0.1961], ["O", 0.603, 0.9089, 0.2048], ["Hf", 0.734, 0.2056, 0.2591], ["O", 0.8789, 0.226, 0.4178], ["O", 0.8159, 0.7269, 0.9498], ["O", 0.6421, 0.914, 0.8511], ["Hf", 0.6602, 0.4649, 0.6285], ["Hf", 0.1499, 0.5744, 0.0966], ["Al", 0.0915, 0.8502, 0.4357], ["N", 0.5095, 0.4428, 0.0004], ["N", 0.3133, 0.5646, 0.5005], ["O", 0.7783, 0.4004, 0.9702], ["Hf", 0.2803, 0.7301, 0.5939], ["O", 0.5989, 0.2511, 0.8931], ["O", 0.9005, 0.1285, 0.1998], ["Hf", 0.1029, 0.2783, 0.6207]]}, "structure_after_r2scan": {"lattice_angstrom": [[10.813, 0.194, -0.313], [0.194, 11.269, -0.065], [-0.313, -0.065, 11.04]], "sites_fractional": [["O", 0.3356, 0.2063, 0.5995], ["O", 0.2356, 0.4098, 0.7023], ["O", 0.1988, 0.3646, 0.4711], ["O", 0.9562, 0.547, 0.0771], ["O", 0.4504, 0.9838, 0.5198], ["O", 0.9305, 0.5663, 0.3569], ["Hf", 0.3701, 0.4257, 0.5718], ["Hf", 0.5581, 0.9523, 0.362], ["Hf", 0.982, 0.0829, 0.0401], ["Hf", 0.0532, 0.0156, 0.6746], ["Hf", 0.7312, 0.1885, 0.5329], ["Al", 0.8387, 0.664, 0.0924], ["Hf", 0.4687, 0.2122, 0.7571], ["N", 0.3509, 0.2671, 0.8978], ["O", 0.8438, 0.3603, 0.2264], ["O", 0.167, 0.7312, 0.1752], ["Hf", 0.2662, 0.0294, 0.8995], ["N", 0.1432, 0.1461, 0.7748], ["O", 0.4054, 0.7606, 0.4684], ["Hf", 0.0303, 0.1184, 0.3475], ["O", 0.1294, 0.9113, 0.8209], ["O", 0.3312, 0.5927, 0.0262], ["Hf", 0.3613, 0.4518, 0.8787], ["Al", 0.6252, 0.4127, 0.881], ["O", 0.409, 0.0431, 0.786], ["O", 0.8933, 0.8857, 0.7365], ["N", 0.5186, 0.7371, 0.9801], ["O", 0.4683, 0.5318, 0.2816], ["O", 0.6458, 0.7806, 0.4114], ["Hf", 0.276, 0.3355, 0.3059], ["Hf", 0.7673, 0.0245, 0.7708], ["Hf", 0.8515, 0.4123, 0.4059], ["O", 0.3004, 0.8778, 0.9974], ["Hf", 0.1532, 0.2727, 0.9174], ["O", 0.9881, 0.2959, 0.017], ["O", 0.3574, 0.2613, 0.1624], ["N", 0.0193, 0.3648, 0.7761], ["O", 0.6676, 0.5547, 0.8045], ["Hf", 0.473, 0.8908, 0.1047], ["O", 0.9919, 0.4076, 0.5293], ["O", 0.6207, 0.1074, 0.6692], ["N", 0.0571, 0.9463, 0.3177], ["Hf", 0.6513, 0.733, 0.8558], ["Hf", 0.2754, 0.0696, 0.489], ["O", 0.4282, 0.7468, 0.2066], ["Hf", 0.8395, 0.7328, 0.6251], ["N", 0.1714, 0.1203, 0.0367], ["Al", 0.0437, 0.8424, 0.1885], ["N", 0.6499, 0.7732, 0.656], ["N", 0.3941, 0.7954, 0.7371], ["Al", 0.8887, 0.4048, 0.0848], ["N", 0.1945, 0.5004, 0.2592], ["O", 0.416, 0.0667, 0.044], ["Hf", 0.3336, 0.7339, 0.9012], ["N", 0.0947, 0.1263, 0.5288], ["O", 0.1166, 0.6777, 0.9205], ["O", 0.9124, 0.7991, 0.4776], ["N", 0.9983, 0.9056, 0.0409], ["N", 0.659, 0.0982, 0.3872], ["N", 0.8762, 0.1141, 0.884], ["Hf", 0.5049, 0.921, 0.6889], ["N", 0.214, 0.1585, 0.3164], ["N", 0.4958, 0.4009, 0.7291], ["O", 0.865, 0.0864, 0.6277], ["O", 0.1505, 0.7188, 0.4059], ["O", 0.3964, 0.9927, 0.2589], ["Hf", 0.526, 0.5965, 0.1191], ["Hf", 0.3157, 0.6626, 0.3228], ["Hf", 0.7971, 0.7004, 0.3318], ["Hf", 0.8705, 0.2924, 0.8424], ["N", 0.1736, 0.9027, 0.5705], ["O", 0.2806, 0.6043, 0.7753], ["Al", 0.3009, 0.1099, 0.1685], ["Hf", 0.9926, 0.8104, 0.8889], ["O", 0.5288, 0.556, 0.5387], ["Al", 0.5576, 0.7087, 0.5195], ["O", 0.0957, 0.6298, 0.6125], ["Hf", 0.1075, 0.536, 0.4483], ["O", 0.5931, 0.3201, 0.2184], ["N", 0.6801, 0.3683, 0.4633], ["O", 0.1772, 0.4519, 0.9426], ["Al", 0.5524, 0.4044, 0.3459], ["Hf", 0.0903, 0.5435, 0.7755], ["O", 0.7808, 0.5836, 0.5325], ["Hf", 0.5104, 0.2466, 0.0525], ["O", 0.429, 0.341, 0.4155], ["N", 0.7102, 0.6183, 0.1824], ["O", 0.6554, 0.1373, 0.0967], ["O", 0.7539, 0.3216, 0.6964], ["O", 0.9277, 0.6506, 0.7652], ["O", 0.9054, 0.7608, 0.2073], ["O", 0.6256, 0.9063, 0.204], ["Hf", 0.7339, 0.1934, 0.2447], ["O", 0.8725, 0.2229, 0.4156], ["O", 0.8124, 0.7398, 0.9547], ["O", 0.6394, 0.92, 0.8392], ["Hf", 0.6669, 0.4759, 0.6312], ["Hf", 0.1513, 0.5752, 0.0911], ["Al", 0.0659, 0.8481, 0.4454], ["N", 0.5177, 0.4446, 0.9997], ["N", 0.2949, 0.5705, 0.4955], ["O", 0.7792, 0.4006, 0.9578], ["Hf", 0.2684, 0.7281, 0.6011], ["O", 0.6064, 0.2462, 0.8853], ["O", 0.9079, 0.1281, 0.1949], ["Hf", 0.1192, 0.2857, 0.6272]]}, "run_times": ["r²SCAN and HSE06 on the channel's crystal in our DFT code (8 atoms): 279 s on 16 vCPUs (AMD EPYC).", "melt, quench and vibrations of the glass with PET-MAD, 6 runs (106 atoms): 945 to 2,847 s each on 4 vCPUs (AMD EPYC, Intel Xeon).", "r²SCAN relaxation of the glass in our DFT code, 6 runs (106 atoms): 215 to 670 s each on 16 vCPUs (AMD EPYC, Intel Xeon).", "levels of the glass in our DFT code, once with HSE06 and twice with dielectric-dependent PBE0, 6 runs (106 atoms): 436 to 1,176 s each on 16 vCPUs (AMD EPYC, Intel Xeon).", "melt and quench of the insulator on the channel with PET-MAD, 10 runs (247 atoms): 934 to 1,339 s each on 16 vCPUs (AMD EPYC).", "r²SCAN relaxation of the stack in our DFT code, 10 runs (247 atoms): 540 to 1,476 s each on 16 vCPUs (Intel Xeon)."]}